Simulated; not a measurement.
{"formula": "Ca3In2Sb4", "space_group": "Pnnm", "property": "band gap", "method": {"name": "HSE06, without phonons or spin–orbit coupling, but for the values that name the coupling", "program": "dft", "known_error": "In our tests on 27 semiconductors to which it gave under 1 eV, HSE06 missed the measured gap by 0.2 eV on average."}, "notes": ["HSE06's band edges were sought on its k-mesh, at points where the ground state's bands lie at or near their edges, and where its own levels pointed to a narrower gap. So a place that symmetry doesn't fix is usually taken from those bands, and is only rough.", "The change that spin–orbit coupling makes to the gap is from HSE06 made self-consistent with it.", "The gap with the coupling is the one to compare with measurement.", "In our tests on 16 gaps under 4 eV, HSE06 with the coupling was 0.2 eV narrower than measured on average, and it can be 1 eV narrower in an ionic crystal.", "Coordinates of k are in the reciprocal axes of the conventional cell.", "The remaining notes are on the crystal's structure and ground state.", "The ground state's two gaps alone don't show whether spin–orbit coupling has inverted the bands."], "caution": "Some of these results are doubtful; see the notes after them.", "values": {"band_gap_eV": 0.42, "gap_type": "indirect, but nearly direct", "valence_top_at": "Γ", "conduction_bottom_at": "near k = (0.4, 0, 0)", "least_direct_gap_eV": 0.45, "least_direct_gap_at": "Γ", "band_gap_with_spin_orbit_eV": 0.24, "gap_type_with_spin_orbit": "direct, or nearly so", "least_direct_gap_with_spin_orbit_eV": 0.24}, "structure": {"cell": {"a": 6.951, "b": 17.062, "c": 4.649}, "sites": [["Ca", "2a", 0, 0, 0], ["Ca", "4g", 0.2825, 0.1939, 0], ["In", "4g", 0.1443, 0.41, 0], ["Sb", "4g", 0.2207, 0.8251, 0], ["Sb", "4g", 0.2601, 0.5711, 0]], "relaxed_in": "r²SCAN+rVV10", "starting_structure": "a calculated one from the Alexandria database"}, "ground_state": {"method": "r²SCAN+rVV10", "program": "dft", "energy_above_hull_meV_per_atom": 4, "band_gap_eV": 0.24, "band_gap_with_spin_orbit_eV": 0.08, "magnetic_order": "none"}, "notes_on_the_results": {"notes": ["In so narrow a gap the coupling may have inverted the bands, which this calculation doesn't check."]}, "run_times": {"this_property": ["HSE06 single point with band energies, 2 runs (18 atoms, 24 k-points, bands at 4 k-points): 49 to 62 s each on 32 vCPUs (Intel Xeon).", "HSE06 single point with band energies, 4 runs (18 atoms): from 28 s to 49 s (both of those: 18 k-points, bands at 5 k-points) on 16 vCPUs, summing to 2.7 min.", "HSE06+SOC single point with band energies, 4 runs (18 atoms, 18 k-points): from 5.8 min (bands at 1 k-point) to 12 min (bands at 5 k-points) on 16 vCPUs (Intel Xeon), summing to 35 min.", "Together these used 11 vCPU-hours."]}}